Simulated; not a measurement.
{"formula": "Ta2NbV", "space_group": "P4/mmm", "property": "plasma frequency and Fermi velocity", "method": {"name": "r²SCAN", "program": "The DFT code and BoltzTraP2 26.3.1", "known_error": "In our tests on 28 metals, its plasma frequencies missed the measured ones by 13% in the median and were mostly too high, most of all in the magnets Fe and FeSn, at 1.7 and 2.6 times the measured."}, "notes": ["BoltzTraP2 interpolated the bands from 851 irreducible k-points. The sums over the Fermi surface are at 300 K, without spin–orbit coupling. The plasma frequency is Drude's, unscreened. All electrons are taken to have one mean free path λ, which isn't calculated. Correlations that make electrons heavier are left out.", "These are the figures of the magnetic order that is given, and can change much with that order.", "The remaining notes are on the crystal's structure and ground state.", "r²SCAN can give a metal moments that are too large, or that the real one lacks, and can choose the wrong order."], "values": {"plasma_frequency_eV": 5.27, "rms_fermi_velocity_1e5_m_per_s": 3.85, "resistivity_times_mean_free_path_1e-16_ohm_m2": 7.45, "lowest_plasma_frequency_eV": 4.52, "highest_plasma_frequency_eV": 5.61, "resistivity_times_mean_free_path_along_best_axis_1e-16_ohm_m2": 6.6, "resistivity_times_mean_free_path_along_worst_axis_1e-16_ohm_m2": 10.1}, "structure": {"cell": {"a": 3.268, "c": 6.411}, "sites": [["Ta", "2g", 0, 0, 0.2595], ["Nb", "1c", 0.5, 0.5, 0], ["V", "1d", 0.5, 0.5, 0.5]], "relaxed_in": "r²SCAN", "starting_structure": "a calculated one from the Alexandria database"}, "ground_state": {"method": "r²SCAN", "program": "dft", "energy_above_hull_meV_per_atom": 63, "magnetic_order": "antiferromagnetic"}, "notes_on_the_results": {"notes": ["The plasma frequency is 5.61 eV in the ab plane and 4.52 along c, with a root mean square of 5.27. On their own k-mesh, these sums have 1.23 states per eV and atom at the Fermi level.", "The resistivity times λ is 6.60 × 10⁻¹⁶ Ω m² in the ab plane and 10.1 along c, with a harmonic mean of 7.45."]}, "run_times": {"this_property": ["r²SCAN single point with band energies, 8 runs (8 atoms, 800 k-points, spin-polarised): from 25 s (bands at 426 k-points) to 70 s (bands at 320 k-points) on 16 vCPUs (Intel Xeon), summing to 5.7 min.", "BoltzTraP2, band interpolation and Boltzmann transport, 4 runs (8 atoms, 18 bands): from 8 s (65 irreducible k-points) to 20 s (851 irreducible k-points) on 4 vCPUs (AMD EPYC), summing to 53 s.", "Together these used 95 vCPU-minutes."]}}